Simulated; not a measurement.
{"formula": "Sc2MoInC", "space_group": "P4/mmm", "property": "relaxed structure and formation energy", "method": {"name": "r²SCAN", "program": "dft", "known_error": "On alloys and other crystals with few anions or none in our tests, it missed measured formation enthalpies by 0.05 eV per atom and volumes by 1.5% on average. Its competing phases and elements may have used any of our builds. Put on one zero, their energies agreed within 0.13 meV per atom in nine of ten, but about one magnetic run in fifty ended in another state."}, "notes": ["A learned potential took the relaxation's first steps, and DFT finished it. No distortion of lower symmetry was looked for, except any that an order of spins or orbitals brings, so the crystal may be unstable against one.", "The hull is built from a list of measured and predicted phases of these elements, in the same method. Most of those were relaxed by a learned potential and then loosely by DFT, which in a few left the potential's cell as it was.", "In our tests the cohesive energies of 22 transition metals missed by 0.4 eV per atom on average, and a compound carries its elements' errors in proportion.", "The states at the Fermi level are averaged over about 0.1 eV.", "Our list of phases has no other structure of this formula, so none was compared."], "caution": "Some of these results are doubtful; see the notes after them.", "values": {"formation_energy_eV_per_atom": -0.5, "energy_above_hull_meV_per_atom": 106, "cohesive_energy_eV_per_atom": 5.24, "band_gap_eV": 0.0, "states_at_fermi_level_per_eV_per_atom": 0.47, "unenhanced_sommerfeld_coefficient_mJ_per_K2_per_mol_of_atoms": 1.1, "density_g_per_cm3": 6.05, "volume_Å3_per_atom": 17.18, "magnetic_order": "none", "list_of_orders": [{"order": "parallel spins", "energy_meV_per_magnetic_atom": -1.8}, {"order": "no moments", "energy_meV_per_magnetic_atom": 0}], "dimensions_of_bonding": 3, "is_polar": false, "nearest_neighbours_Å": {"Mo–C": 2.06, "Sc–C": 2.28, "Sc–In": 3.08}, "neighbours": {"Sc": "2 C at 2.28 Å (180° apart), 4 Mo at 3.08 Å, 4 In at 3.08 Å and 4 Sc at 3.23 Å", "Mo": "2 C at 2.06 Å (180° apart), 8 Sc at 3.08 Å and 4 In at 3.23 Å", "In": "8 Sc at 3.08 Å and 4 Mo at 3.23 Å [cuboctahedron]", "C": "2 Mo at 2.06 Å (180° apart) and 4 Sc at 2.28 Å [CMo₂Sc₄ octahedron]"}, "lowest_mixture_of_other_formulas": [{"formula": "Sc4Mo2In3C3", "space_group": "C2/c", "share_of_atoms": 0.48, "formation_energy_eV_per_atom": -0.586, "structure_is_from": "OQMD"}, {"formula": "Sc3InC", "space_group": "Pm-3m", "share_of_atoms": 0.4, "formation_energy_eV_per_atom": -0.812, "structure_is_from": "the Materials Project"}, {"formula": "Mo", "share_of_atoms": 0.12}], "energy_above_that_mixture_meV_per_atom": 106}, "structure": {"cell": {"a": 4.564, "c": 4.123}, "sites": [["Sc", "2e", 0, 0.5, 0.5], ["Mo", "1a", 0, 0, 0], ["In", "1c", 0.5, 0.5, 0], ["C", "1b", 0, 0, 0.5]], "relaxed_in": "r²SCAN", "before_relaxation": {"source": "a calculated one from the Alexandria database", "space_group": "P4/mmm", "cell": {"a": 4.571, "c": 4.151}, "sites": [["Sc", "2e", 0, 0.5, 0.5], ["Mo", "1a", 0, 0, 0], ["In", "1c", 0.5, 0.5, 0], ["C", "1b", 0, 0, 0.5]]}}, "notes_on_the_results": {"notes": ["The formation energy is relative to hcp Sc (ferromagnetic in r²SCAN, unlike the real metal; the moments lower that metal by about 40 meV per Sc atom), bcc Mo, tetragonal In and graphite.", "This is the lowest state found from eight collinear starts. The list's distances and energies, per Mo, are from rougher runs with fewer k-points, on the structure relaxed from parallel spins. The differences below zero are too small for those runs to tell, and the lowest had no final run."]}, "run_times": {"relaxation_and_ground_state": ["The learned potential PET-MAD, first guess at the structure, which DFT may not use (5 atoms): 14 s on 4 vCPUs (AMD EPYC).", "r²SCAN single point, 12 runs: from 6 s (5 atoms, 384 k-points, light settings) to 52 s (10 atoms, 192 k-points, spin-polarised, light settings) on 4 vCPUs (AMD EPYC), summing to 3.4 min.", "r²SCAN relaxation, 2 runs (5 atoms, 4 steps): 13 s (432 k-points) and 15 s (1,008 k-points) on 4 vCPUs (AMD EPYC).", "r²SCAN single point with band energies (5 atoms, 490 k-points, bands at 229 k-points): 9 s on 4 vCPUs (AMD EPYC).", "Together these used 17 vCPU-minutes."]}}